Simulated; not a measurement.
{"formula": "Cs2SnIBrCl2", "space_group": "I4mm", "property": "band gap", "method": {"name": "HSE06, without phonons or spin–orbit coupling, but for the values that name the coupling", "program": "dft", "known_error": "In our tests on 31 oxides and halides of Zn, Cd, Ga, In, Ge, Sn or Sb, HSE06's gap was nearly always narrower than the measured one, by 0.55 eV on average."}, "notes": ["The change that spin–orbit coupling makes to the gap is from HSE06 made self-consistent with it.", "If this is a halide perovskite, its gap with the coupling is far too narrow: in our tests by 0.5 eV with germanium, and in static cubic cells by 1.1 to 2.1 with tin and 1.5 with lead.", "Coordinates of k are in the reciprocal axes of the conventional cell."], "structure": {"cell": {"a": 5.534, "c": 18.399}, "sites": [["Cs", "2a", 0, 0, 0], ["Cs", "2a", 0, 0, 0.2648], ["Sn", "2a", 0, 0, 0.6239], ["I", "2a", 0, 0, 0.7986], ["Br", "2a", 0, 0, 0.4664], ["Cl", "4b", 0, 0.5, 0.1272]], "relaxed_in": "r²SCAN+rVV10", "starting_structure": "a calculated one from the Open Quantum Materials Database"}, "values": {"band_gap_eV": 2.03, "gap_type": "direct", "valence_top_at": "zone-boundary point k = (0.5, 0.5, 0)", "conduction_bottom_at": "zone-boundary point k = (0.5, 0.5, 0)", "least_direct_gap_eV": 2.03, "band_gap_with_spin_orbit_eV": 1.85, "least_direct_gap_with_spin_orbit_eV": 1.85}, "ground_state": {"method": "r²SCAN+rVV10", "program": "dft", "energy_above_hull_meV_per_atom": 7, "band_gap_eV": 1.63, "band_gap_with_spin_orbit_eV": 1.46, "magnetic_order": "none"}, "run_times": {"this_property": ["HSE06 single point with band energies, 2 runs (7 atoms, bands at 1 k-point): 10 s (3×3×3 k-mesh) and 19 s (32 k-points) on 16 vCPUs (Intel Xeon).", "HSE06+SOC single point with band energies (7 atoms, 3×3×3 k-mesh, bands at 1 k-point): 33 s on 16 vCPUs (AMD EPYC).", "Together these used 17 vCPU-minutes."]}}